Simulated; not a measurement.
{"formula": "Ba2Ta3WO12", "space_group": "R-3m", "property": "Bader charges", "method": {"name": "r²SCAN+U (U = 3 eV on W), with Bader's analysis of the density", "program": "our DFT code", "known_error": "In our tests on over 100 crystals, our DFT code's and VASP's mean charges of an element differed by 0.01 e in the median, and by about 0.3 e at most, in perchlorates, where our DFT code's match a calculation with all the electrons."}, "notes": ["A Bader charge is not an oxidation state: in a salt it's usually smaller, and in an alloy it also counts how the atoms share the space.", "Our own script averages the atoms' charges, and gives any maximum of the density on a bond between two like atoms of a non-metal or metalloid to those atoms.", "The values leave out spin–orbit coupling.", "The remaining notes are on the crystal's structure and ground state.", "The gap in r²SCAN+U may be too narrow, but a U on Mo or W can also open a gap in a crystal that is really a metal.", "The magnetic orders were compared without spin–orbit coupling, which is strong on W, and can change which is lowest.", "r²SCAN+U can choose the wrong magnetic order, or give one to a crystal that really has none.", "A U can give moments to a compound with one d electron that really has none, as it does the metal SrVO₃, and VO₂, whose ions really pair."], "caution": "The crystal's structure or ground state is in some doubt; see the notes after the results.", "structure": {"cell": {"a": 7.41, "c": 17.745}, "sites": [["Ba", "6c", 0, 0, 0.3284], ["Ta", "9d", 0.5, 0, 0.5], ["W", "3a", 0, 0, 0], ["O", "18h", 0.1229, 0.8771, 0.193], ["O", "18h", 0.1297, 0.8703, 0.9414]], "relaxed_in": "r²SCAN+U (U = 3 eV on W)", "starting_structure": "a calculated one from the Alexandria database"}, "values": {"mean_charges_e": {"Ba": 1.68, "Ta": 3.06, "W": 2.96, "O": -1.29}, "mean_basin_volumes_Å3": {"Ba": 29.7, "Ta": 8.9, "W": 9.6, "O": 15.1}}, "ground_state": {"method": "r²SCAN+U", "program": "our DFT code", "energy_above_hull_meV_per_atom": 107, "magnetic_order": "antiferromagnetic"}, "notes_on_the_results": {"notes": ["The remaining notes are on the crystal's structure and ground state.", "The spins lie 7.3 Å or more apart and hardly couple, so they would be paramagnetic at all but the lowest temperatures.", "The ground state's band edges weren't searched for again with spin–orbit coupling, so its gap with that may be too wide."]}, "run_times": {"this_property": ["Our DFT code, r²SCAN+U single point with Bader charges (36 atoms, 98 k-points, spin-polarised): 40 s on 16 vCPUs (AMD EPYC)."]}}